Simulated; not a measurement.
{"formula": "C12H24B2F8Na5NdO21", "space_group": "R32", "property": "effective masses", "method": {"name": "r²SCAN+rVV10 without spin–orbit coupling or phonons, as the bare bands' conductivity masses, averaged over each edge's carriers at 300 K", "program": "Our DFT code and BoltzTraP2 26.3.1"}, "notes": ["A carrier's mass is the harmonic mean over directions.", "The distance to the next band is the least at one k-point, among the states within 0.1 eV of the edge.", "A density-of-states mass gives the effective density of states at 300 K, and can lie under the conductivity mass where a band isn't parabolic.", "Real 4f levels, which are left out, can lie within the gap, and then take the place of a band edge.", "Values are capped at 50 mₑ. A heavier mass is only rough, and the interpolation's noise can make it far too light.", "Coordinates of k are in the reciprocal axes of the conventional cell.", "The remaining notes are on the crystal's structure and ground state.", "Nd is calculated as trivalent, with its 4f electrons held in the core, so their moment and levels are left out. Its PAW file is pslibrary's, regenerated with an added f projector that was set by agreement with VASP.", "The gap in r²SCAN+rVV10 is usually too narrow, but the 4f levels that are left out, above all Pr's and Tb's, can really lie inside a wide gap, and make the real one narrower still."], "caution": "Some of these results are doubtful; see the notes after them.", "structure": {"cell": {"a": 9.41, "c": 28.049}, "sites": [["Na", "6c", 0, 0, 0.3094], ["Na", "9d", 0.3076, 0, 0], ["Nd", "3b", 0, 0, 0.5], ["H", "18f", 0.0137, 0.5869, 0.4462], ["H", "18f", 0.0098, 0.8501, 0.1806], ["H", "18f", -0.0468, 0.6898, 0.3689], ["H", "18f", 0.0941, 0.2096, 0.606], ["B", "6c", 0, 0, 0.0656], ["C", "18f", -0.0083, 0.4825, 0.0999], ["C", "18f", 0.0305, 0.7603, 0.1997], ["O", "9e", 0.7318, 0, 0.5], ["O", "18f", 0.0298, 0.2043, 0.4421], ["O", "18f", 0.0736, 0.8484, 0.6368], ["O", "18f", 0.0737, 0.2352, 0.2676], ["F", "6c", 0, 0, 0.1152], ["F", "18f", 0.0743, 0.9118, 0.9514]], "relaxed_in": "r²SCAN+rVV10", "starting_structure": "a measured one from the Crystallography Open Database"}, "values": {"electron_mass_mₑ": 16, "electron_masses_by_direction_mₑ": {"in the ab plane": 14, "along c": 23}, "electron_density_of_states_mass_mₑ": 14, "effective_density_of_conduction_states_at_300_K_per_cm3": 1.3e+21, "conduction_bottom_at": "zone-boundary point k = (0.5, 0, 0.5)", "distance_to_the_next_conduction_band_eV": 0.12, "hole_mass_mₑ": 29, "hole_masses_by_direction_mₑ": {"in the ab plane": 22, "along c": "over 50"}, "hole_density_of_states_mass_mₑ": 16, "effective_density_of_valence_states_at_300_K_per_cm3": 1.5e+21, "valence_top_at": "near k = (0.36, 0.27, 0.42)", "distance_to_the_next_valence_band_eV": 0.0}, "ground_state": {"method": "r²SCAN+rVV10", "program": "our DFT code", "energy_above_hull_meV_per_atom": 119, "magnetic_order_without_4f_moments": "none"}, "notes_on_the_results": {"notes": ["The conduction band comes within 0.02 eV of its bottom at a point near k = (0.36, 0.27, 0.42) too.", "Holes, whose edge lies at a point near k = (0.36, 0.27, 0.42): 22.2 mₑ in the ab plane and 77 along c, with a harmonic mean of 29.1. Their density-of-states mass, with all bands and valleys, is 15.6 mₑ. At the edge's own wavevector, the next band lies 0.10 eV lower. Among the states within 0.1 eV of the edge, that vertical distance falls to zero.", "The remaining notes are on the crystal's structure and ground state.", "Its volume ends 7% smaller than in the measured structure from which it began."], "on_the_method": {"known_error": "We have no test on bands as narrow as its electrons' and holes', whose masses depend strongly on the functional, and whose real carriers often hop as small polarons."}}, "run_times": {"this_property": ["Our DFT code, r²SCAN+rVV10 single point with band energies, 5 runs (73 atoms, 16 k-points): from 13 s (bands at 2 k-points) to 7.0 min (bands at 320 k-points) on 16 vCPUs (AMD EPYC), summing to 15 min.", "BoltzTraP2, band interpolation and Boltzmann transport (73 atoms, 14 bands, 58 irreducible k-points): 5 s on 4 vCPUs (AMD EPYC).", "Together these used 4.0 vCPU-hours."]}}